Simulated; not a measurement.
{"formula": "Sr3GaRhO6", "space_group": "R-3c", "property": "refractive index and optical absorption", "method": {"name": "r²SCAN by independent particles, moved to HSE06's gap, without excitons, local fields, phonons or spin–orbit coupling", "program": "dft", "known_error": "In our tests on 54 crystals with direct gaps over 1.2 eV, it missed the refractive index measured below the gap by 3% on average, while Abbe numbers were about a quarter too high, and absorption near the edge was often only half the measured."}, "notes": ["If this gap lies between the filled and the empty d levels of Rh, excitations within that shell can absorb light far below it.", "The onsets share the error of HSE06's gap. In our tests on 13 compounds of Ru, Rh or Os without moments, to which it gave under 2.3 eV, HSE06's gap was always wider than the measured one, by 0.35 eV on average.", "The remaining notes are on the crystal's structure and ground state.", "In our tests on compounds of Rh, Ir, Pd, Pt or Au with oxygen or a halogen, the gap in r²SCAN was typically 30 to 50% narrower than HSE06's, which may itself be too wide."], "structure": {"cell": {"a": 9.548, "c": 11.073}, "sites": [["Sr", "18e", 0.3707, 0, 0.25], ["Ga", "6a", 0, 0, 0.25], ["Rh", "6b", 0, 0, 0], ["O", "36f", 0.0196, 0.1681, 0.3765]], "relaxed_in": "r²SCAN", "starting_structure": "a guess, made by putting other elements into another crystal's structure, and relaxing or resizing it with learned potentials"}, "values": {"refractive_index_at_long_wavelengths": 2.06, "electronic_permittivity": 4.25, "refractive_index_at_589_nm": 2.11, "refractive_index_at_589_nm_by_polarisation": {"across c": 2.06, "along c": 2.22}, "birefringence_at_long_wavelengths": 0.137, "birefringence_at_589_nm": 0.156, "abbe_number": 29, "onset_of_direct_absorption_at_1_per_μm_eV": 4.19, "onset_above_band_gap_eV": 0.27, "onset_of_direct_absorption_at_10_per_μm_eV": 4.52, "direct_absorption_at_589_nm_per_μm": 0, "efficiency_of_an_ideal_solar_cell_0.5_μm_thick_by_direct_absorption_percent": 0.0}, "ground_state": {"method": "r²SCAN", "program": "dft", "energy_above_hull_meV_per_atom": 0, "magnetic_order": "none"}, "notes_on_the_results": {"notes": ["Every transition is moved up by 1.17 eV, which makes the least direct gap 4.00 eV, as in HSE06. The band gap in HSE06 is 3.92 eV, and without phonons nothing is absorbed between the two.", "The transition across r²SCAN's least direct gap, at Γ, is forbidden or nearly so: its Kane energy 2|p|²/m is under 0.01 eV. The first transition at that point whose mean Kane energy is 1 eV or more lies 1.49 eV higher.", "Up to 11 eV, the mean ε₂, smoothed, has 5 peaks, of which the lowest in energy and the most prominent are 0.84 at 4.6 eV, 6.6 at 6.1 eV, 6.6 at 6.6 eV and 6.0 at 7.5 eV."]}, "run_times": {"this_property": ["HSE06 single point with band energies (22 atoms, 32 k-points, bands at 1 k-point): 32 s on 16 vCPUs (AMD EPYC).", "r²SCAN single point with independent-particle optics, 2 runs (22 atoms, 54 k-points): 24 s (1 k-point for the optics, 75 empty bands) and 13 min (104 empty bands) on 4 vCPUs (AMD EPYC).", "Together these used 64 vCPU-minutes."]}}